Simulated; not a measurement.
{"formula": "Cu3Ga2(SeO3)6", "space_group": "P2_1/c", "property": "vacancy", "of": {"defect": "Cu vacancy", "site": ["Cu", "4e", 0.1206, 0.1243, 0.3681], "charge": 0}, "method": {"name": "r²SCAN supercell, relaxed in a fixed cell", "program": "dft", "known_error": "In 25 pure metals the vacancy's energy was 0.3 eV from the measured one on average and up to 1.1 eV off, and five vacancies other than O's in compounds with a gap were 0.2 to 1.1 eV too low; no alloy or metallic compound was checked, and of magnetic compounds only two oxides, whose O vacancies were 0.3 and 0.9 eV too high."}, "notes": ["It is in an antiferromagnetic supercell of 116 atoms that repeats every 11.2 Å.", "In the compound the chemical potential of Cu is at most its element's, and wherever it is lower, the vacancy costs less by as much.", "Only the neutral defect was calculated, though in a crystal with a gap a charged one may cost less.", "An element's sites are numbered in the order in which the structure lists them.", "The remaining notes are on the crystal's structure and ground state.", "r²SCAN can choose the wrong magnetic order, or give one to a crystal that really has none."], "caution": "Some of these results are doubtful; see the notes after them.", "values": {"formation_energy_with_its_atom_put_in_its_element_eV": 3.18, "the_same_with_no_atom_moved_eV": 4.28, "element_as": "fcc Cu (space group Fm-3m)", "change_of_net_moment_muB": null}, "structure": {"cell": {"a": 12.279, "b": 8.19, "c": 7.605, "beta": 95.84}, "sites": [["Cu", "2a", 0, 0, 0], ["Cu", "4e", 0.1206, 0.1243, 0.3681], ["Ga", "4e", 0.3254, 0.5064, 0.1342], ["Se", "4e", 0.1069, 0.6885, 0.1877], ["Se", "4e", 0.2866, 0.0972, 0.0517], ["Se", "4e", 0.4561, 0.698, 0.862], ["O", "4e", -0.0009, 0.7335, 0.5427], ["O", "4e", 0.017, 0.5362, 0.2451], ["O", "4e", 0.1781, 0.0323, 0.154], ["O", "4e", 0.177, 0.594, 0.0364], ["O", "4e", 0.2465, 0.0171, 0.8496], ["O", "4e", 0.2498, 0.1985, 0.5126], ["O", "4e", 0.3673, 0.7331, 0.1913], ["O", "4e", 0.3869, 0.526, 0.9116], ["O", "4e", 0.4463, 0.1107, 0.756]], "relaxed_in": "r²SCAN", "starting_structure": "a measured one from the Crystallography Open Database"}, "ground_state": {"method": "r²SCAN", "program": "dft", "energy_above_hull_meV_per_atom": 0, "magnetic_order": "antiferromagnetic"}, "notes_on_the_results": {"notes": ["Those differ slightly, which adds to the error of any difference between the runs, and can by itself fail a check.", "Of the sites that DFT relaxed, the cheapest is Cu2.", "Relaxing moves the nearest atoms: 5 O by 0.05 to 0.28 Å outwards. The distances that shorten by 0.4 Å or more, to under 3.6 Å, are 1 O–Se from 4.00 to 3.58 Å and 1 O–O from 3.56 to 3.09 Å.", "It has a net moment of 0.33 μB. This cell's electrons don't divide between the spins in whole numbers, as a lone defect's would, so its moment is unsure. The crystal's gap in r²SCAN is 1.22 eV, and the vacancy leaves 1.0 empty states in it, about 0.8 eV above the valence band, and 2.0 empty states about 0.2 eV above the valence band. Further empty levels lie down to about 0.1 eV under the conduction band.", "Many real oxides, nitrides and halides trap a hole on one or two anions beside a cation's vacancy, and a functional without exact exchange tends to spread it. So such a vacancy's empty levels may lie much deeper in the gap, and nothing here shows that it is a shallow acceptor.", "A learned potential (PET-OMat) gave DFT its first guesses. It also pushed the atoms around this vacancy to look for other minima, and the lowest that it reached in that way led DFT to the same energy as another starting structure. From the undistorted crystal, DFT reached the same energy. Eight further starting structures for DFT had a new bond between two of the vacancy's anions. Those gave no clearly lower form. Also relaxed: Cu1 from its first guess, 0.34 eV higher (its largest move is O's 0.33 Å); Cu1 from a starting structure with bonded anions, 1.70 eV higher (its largest move is O's 0.97 Å and its shortest new contact is O–O at 1.44 Å).", "The remaining notes are on the crystal's structure and ground state.", "Without a U, the gap in r²SCAN of a compound with moments on an open d shell can be several times too narrow."]}, "run_times": {"this_property": ["The learned potential PET-OMat, relaxations of a supercell with a vacancy (115 atoms, 2 defect positions): 5.6 min on 16 vCPUs (AMD EPYC).", "r²SCAN relaxation in a fixed cell, 13 runs (4 k-points, spin-polarised): from 2.0 min (115 atoms, 7 steps) to 7.8 min (115 atoms, 13 steps) on 16 vCPUs (Intel Xeon), summing to 57 min.", "r²SCAN single point, 18 runs (spin-polarised): from 42 s (115 atoms, 4 k-points) to 3.5 min (115 atoms, 12 k-points) on 16 vCPUs, summing to 31 min.", "r²SCAN relaxation in a fixed cell (115 atoms, 4 k-points, spin-polarised, 18 steps): 88 min on 16 vCPUs (Intel Xeon).", "Together these used 48 vCPU-hours.", "Its runs, timed or not, include those on the perfect crystal, but not any shared ones behind its element's energy."]}}